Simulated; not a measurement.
{"formula": "YH3", "space_group": "P-3c1", "property": "lattice thermal conductivity", "of": {"temperature_K": 300}, "method": {"name": "harmonic phonons by finite displacements in r²SCAN", "program": "Our DFT code for the forces and phonopy 4.13 for the interpolation, with our own scripts for the force constants and sums", "known_error": "In our tests of r²SCAN, 11 of 136 crystals with a measured structure had an imaginary mode, and in 7 crystals whose lowest mode was at 20i to 73i cm⁻¹, VASP's lay within 9 cm⁻¹ of it."}, "notes": ["The electrons are smeared by 0.15 eV, which weakens any anomaly that comes from the Fermi surface.", "In a metal an imaginary mode can depend on the functional: in our test on a compound without moments, one of about 70i cm⁻¹ in r²SCAN was a real 75 in PBEsol.", "The k-points can move a metal's low modes far: in our tests a denser mesh raised one by half in one metal, and made a large imaginary one real in another."], "caution": "Some of these results are doubtful; see the notes after them.", "structure": {"cell": {"a": 6.333, "c": 6.608}, "sites": [["Y", "6f", 0.3374, 0, 0.25], ["H", "2a", 0, 0, 0.25], ["H", "4d", "1/3", "2/3", 0.1887], ["H", "12g", 0.0315, 0.3526, 0.9091]], "relaxed_in": "r²SCAN", "starting_structure": "a measured one, of the deuterated compound, from the Crystallography Open Database"}, "values": {"conductivity_W_per_m_K": null}, "ground_state": {"method": "r²SCAN", "program": "our DFT code", "energy_above_hull_meV_per_atom": 0, "magnetic_order": "none"}, "notes_on_the_results": {"notes": ["No conductivity was calculated, since the Boltzmann equation needs every phonon to be real.", "There are imaginary modes at 2 of the 4 wavevectors that were calculated. The lowest calculated mode is 183i cm⁻¹ at Γ. It has 60% of its kinetic energy on H and 40% on Y, and moves the atoms mostly perpendicular to c. H moves furthest. So the crystal, as calculated, would distort at 0 K, unless zero-point motion prevents it. Heat can make such a structure stable, which harmonic phonons can't show.", "The remaining notes are on the crystal's structure and ground state.", "In r²SCAN, a gap as narrow as this crystal's is often half the real one, or less."]}, "run_times": {"this_property": ["Our DFT code, r²SCAN single point (24 atoms, 6×6×6 k-mesh): 19 s on 4 vCPUs (AMD EPYC).", "Our DFT code, r²SCAN single point, 78 runs: from 11 s (24 atoms, 6×6×6 k-mesh) to 77 s (48 atoms, 256 k-points) on 16 vCPUs (AMD EPYC), summing to 38 min.", "phonopy, phonon spectrum and thermal properties from given force constants (24 atoms): 3 s on 4 vCPUs (Intel Xeon).", "phonopy, phonon density of states from given force constants (24 atoms): 2 s on 4 vCPUs (Intel Xeon).", "Together these used 10 vCPU-hours."]}}